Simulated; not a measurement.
{"formula": "La13Mg2", "space_group": "P-1", "property": "plasma frequency and Fermi velocity", "method": {"name": "r²SCAN", "program": "The DFT code and BoltzTraP2 26.3.1", "known_error": "In our tests on 28 metals, its plasma frequencies missed the measured ones by 13% in the median and were mostly too high, most of all in the magnets Fe and FeSn, at 1.7 and 2.6 times the measured."}, "notes": ["BoltzTraP2 interpolated the bands from 13070 irreducible k-points. The sums over the Fermi surface are at 300 K, without spin–orbit coupling. The plasma frequency is Drude's, unscreened. All electrons are taken to have one mean free path λ, which isn't calculated. Correlations that make electrons heavier are left out."], "values": {"plasma_frequency_eV": 2.02, "rms_fermi_velocity_1e5_m_per_s": 2.14, "resistivity_times_mean_free_path_1e-16_ohm_m2": 27.9, "lowest_plasma_frequency_eV": 1.89, "highest_plasma_frequency_eV": 2.12, "resistivity_times_mean_free_path_along_best_axis_1e-16_ohm_m2": 25.6, "resistivity_times_mean_free_path_along_worst_axis_1e-16_ohm_m2": 31.1}, "structure": {"cell": {"a": 6.663, "b": 9.122, "c": 9.898, "alpha": 63.2, "beta": 86.54, "gamma": 84.98}, "sites": [["La", "1a", 0, 0, 0], ["La", "2i", 0.1617, 0.2266, 0.2429], ["La", "2i", 0.1984, 0.4152, 0.8228], ["La", "2i", 0.2757, 0.5102, 0.4107], ["La", "2i", 0.3012, 0.655, 1.0014], ["La", "2i", 0.3387, 0.8358, 0.5933], ["La", "2i", 0.5059, 0.9103, 0.2061], ["Mg", "2i", 0.0458, 0.1563, 0.6182]], "relaxed_in": "r²SCAN", "starting_structure": "a calculated one from the Alexandria database"}, "ground_state": {"method": "r²SCAN", "program": "dft", "energy_above_hull_meV_per_atom": 29, "magnetic_order": "none"}, "notes_on_the_results": {"notes": ["The plasma frequency is 2.12 eV at 25° from [1−10], 2.04 at 9° from [11−1] and 1.89 at 17° from c, with a root mean square of 2.02. On their own k-mesh, these sums have 1.21 states per eV and atom at the Fermi level.", "The resistivity times λ is 25.6 × 10⁻¹⁶ Ω m² at 27° from [1−11], 27.4 at 7° from [11−1] and 31.1 at 13° from [011], with a harmonic mean of 27.9.", "The remaining notes are on the crystal's structure and ground state.", "Another structure of this formula, one from Alexandria in space group P-1 too but with its atoms arranged differently, lies 8 meV per atom below the crystal."]}, "run_times": {"this_property": ["r²SCAN single point with band energies, 24 runs (15 atoms, 96 k-points): from 33 s (bands at 71 k-points) to 3.2 min (bands at 1,307 k-points) on 16 vCPUs, summing to 49 min.", "BoltzTraP2, band interpolation and Boltzmann transport, 4 runs (15 atoms): from 3 s (13 bands, 71 irreducible k-points) to 10 s (14 bands, 1,639 irreducible k-points) on 4 vCPUs (Intel Xeon), summing to 19 s.", "BoltzTraP2, band interpolation and Boltzmann transport, 2 runs (15 atoms, 14 bands): 45 s (4,484 irreducible k-points) and 7.8 min (13,070 irreducible k-points) on 32 vCPUs (Intel Xeon).", "Together these used 18 vCPU-hours."]}}